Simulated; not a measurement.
{"material": "amorphous SiO₂/largely crystalline HfO₂ with an oxide layer of Lu, at 3.6×10¹⁴ cations/cm²", "family": "thinner and thicker dipole layers between amorphous silica and largely crystalline hafnia", "design": {"dopant": "Lu", "codopant": null, "share": 50, "cations": 4}, "added_cations_1e14_per_cm2": {"Lu": 3.63}, "method": "Learned potentials made this structure. NEP89 quenched the two films, and PET-MAD relaxed them, and then, with every mass set to 25 u, melted the middle of the stack at 5000 K, held it at 3200 K for 4.5 ps, cooled it to 1400 K in 9 ps and then to 100 K, and relaxed it. r²SCAN at 500 eV (PAW, Γ point, dipole correction) then relaxed it for up to 12 steps, towards 0.12 eV/Å. Atoms tagged 0 stayed where the potentials put them, and those tagged 2 moved as one body. The undoped stacks' and crystalline oxides' values were calculated beforehand in the DFT code, with the same PAW files. A threshold shift is the vacuum step of a blank, which is the same stack with a layer of HfO₂, less this stack's. The blank's layer has as many cations as this one. What HSE06 adds to the blank is taken from a blank with eight. No cell was tested for whether bonds still join the silica to the hafnia.", "check_against_measurements": "At this dose the method failed its check. With La, Al and Y, mean shifts from the blank were 0.165 V off, where predicting no shift gives 0.166, though the three came out in the measured order. From the stack with no layer, which wasn't the check's zero, they were 0.05 V off. The measured values were interpolated or scaled from other doses, and the other elements and quantities are unchecked at this one. No measured shift was compared for Lu.", "limits": "There is no silicon channel, gate metal or fixed charge, and the layer was put at the interface by hand. The potentials have no explicit long-range electrostatics. PET-MAD's energies favour large dipoles more than r²SCAN's do, so it probably exaggerates differences between layers. The slab's free faces can set its gap. The melt's height is fixed by an assumed volume for each oxide, which the added thickness mostly repeats.", "note": "This is one small glass. Its step scatters from glass to glass by 0.6 to 1.2 V, depending on the layer, so only the mean of many is a prediction. A state's shares are as the DFT code divides it among the atoms, and another division would give other shares.", "zero_of_the_shifts": "The blank only adds HfO₂ to HfO₂, which should shift nothing, yet its vacuum step lies 0.21 ± 0.05 V from that of the stack with no layer, for an unknown cause. So the zero of these shifts is unsure by about that much, and those from the blank were mostly more negative than the measured ones. This layer's mean shift is negative from the blank and positive from the stack with no layer, so the calculation doesn't show which way it moves a threshold.", "threshold_shift_of_all_cells_V": {"mean": -0.047, "standard_error": 0.087, "cells": 128, "mean_from_the_stack_with_no_layer": 0.166}, "r2SCAN": {"vacuum_step_hafnia_less_silica_eV": -1.841, "slab_gap_eV": 3.879, "highest_filled_state_shares": {"O": 0.93, "Si": 0.03, "Hf": 0.0, "Lu": 0.04}, "lowest_empty_state_shares": {"O": 0.42, "Si": 0.01, "Hf": 0.55, "Lu": 0.01}, "threshold_shift_V": 1.034, "largest_force_left_eV_per_angstrom": 0.093, "dopants": {"Lu": {"effective_coordination_number": 4.31, "oxygen_bond_angstrom": 2.183, "share_of_its_oxygens_on_Si": 0.41, "share_of_its_oxygens_on_Hf": 0.59}}, "Si_O_Si_bridges": 41, "oxygens_on_one_Si": 14, "O_O_bonds": 0}, "HSE06_on_that_structure": {"vacuum_step_hafnia_less_silica_eV": -1.984, "slab_gap_eV": 4.993}, "structure_from_the_learned_potentials": {"cell_angstrom": [10.5, 10.5, 28.0], "elements": "O Si Si O O Si Si O O Si O O Si O O O O O Si O O O O O O O O O Si O O Si O O O Si Si O O O Si O O O Si O O Si O O Si Si Si O Si O O O O Si O O Si Si Si O Si Si O O O O Hf Hf O Hf Hf O O O Hf Hf O O O O O O O O O O Hf O O O Hf Hf Hf O O O O O O Hf O Hf O O O O O O O O O Hf Hf Hf O O O Hf O O O Hf O O Hf Hf Hf O O Hf O O Hf O O Hf O Hf Lu O O O O O Lu O Lu Lu", "tags": "1000101111101001001100001010101011101111000010000101110001101010001001101211121122121222121222211212211122211212112222212111111212112122221111221111111111", "positions_angstrom": [[0.009, 0.174, 10.019], [2.773, 7.508, 6.183], [5.548, 6.995, 6.987], [3.584, 1.217, 7.928], [2.468, 1.146, 10.213], [3.217, 6.475, 8.693], [9.538, 5.508, 10.628], [0.705, 2.194, 11.858], [4.691, 10.236, 9.981], [6.16, 9.854, 10.57], [6.706, 4.225, 10.346], [2.497, 7.604, 7.783], [1.099, 0.868, 11.052], [8.548, 8.969, 6.025], [0.393, 4.509, 6.762], [8.294, 6.527, 10.719], [6.854, 7.806, 7.499], [10.115, 5.268, 9.125], [3.901, 1.088, 9.508], [2.117, 7.563, 12.437], [9.142, 8.653, 8.596], [6.147, 5.694, 6.226], [2.276, 0.732, 5.796], [8.913, 0.657, 7.562], [8.253, 2.365, 9.539], [10.33, 0.14, 5.418], [1.481, 10.239, 12.199], [8.212, 4.478, 7.469], [2.288, 0.13, 13.551], [4.796, 1.503, 5.646], [9.118, 4.11, 11.323], [2.027, 4.667, 6.715], [2.821, 6.767, 10.249], [7.762, 8.131, 12.688], [4.929, 2.248, 10.003], [0.05, 9.358, 9.016], [5.303, 3.813, 9.667], [3.796, 0.228, 16.347], [6.328, 8.259, 10.487], [10.034, 3.992, 14.871], [6.69, 4.342, 6.926], [7.545, 0.778, 5.302], [4.416, 7.71, 6.031], [2.776, 3.269, 6.306], [7.194, 9.483, 13.361], [5.593, 3.934, 8.068], [2.401, 5.958, 5.748], [9.656, 5.201, 7.577], [9.346, 6.672, 6.966], [5.856, 1.905, 18.012], [8.824, 0.057, 6.03], [9.779, 3.197, 16.216], [7.057, 7.226, 11.522], [0.783, 8.285, 9.99], [1.202, 10.078, 6.123], [2.55, 5.073, 8.204], [4.798, 6.534, 8.347], [0.354, 6.095, 11.387], [2.703, 9.233, 14.353], [6.364, 1.635, 6.059], [4.141, 4.64, 10.354], [6.475, 1.238, 7.641], [7.821, 3.187, 10.914], [3.366, 1.736, 6.413], [7.773, 1.135, 8.624], [0.888, 9.844, 7.714], [1.438, 7.257, 11.013], [8.456, 7.984, 7.291], [6.737, 3.186, 5.814], [8.344, 3.648, 17.031], [7.334, 0.01, 9.697], [1.851, 8.677, 5.53], [4.53, 3.528, 18.484], [4.56, 2.189, 22.272], [6.071, 9.206, 14.518], [7.355, 1.55, 16.627], [1.045, 9.062, 18.529], [2.809, 1.041, 22.696], [2.492, 3.041, 15.231], [6.329, 10.286, 12.174], [2.807, 10.107, 21.169], [6.312, 10.105, 21.167], [4.574, 4.152, 13.628], [4.56, 3.442, 20.69], [9.28, 1.672, 15.87], [6.312, 8.732, 22.637], [9.81, 8.731, 22.649], [8.071, 8.694, 20.686], [6.314, 1.748, 15.116], [2.808, 6.293, 22.698], [3.753, 7.003, 15.011], [4.56, 0.718, 20.882], [9.807, 4.851, 21.173], [8.059, 5.97, 20.878], [6.311, 1.04, 22.695], [4.79, 8.603, 17.42], [8.046, 8.937, 18.476], [4.559, 7.44, 22.269], [1.187, 5.889, 18.086], [1.052, 8.694, 20.686], [8.062, 3.444, 20.689], [8.142, 10.094, 16.802], [9.901, 5.081, 18.984], [3.249, 2.019, 18.121], [1.059, 0.721, 20.88], [2.806, 4.853, 21.176], [4.558, 5.967, 20.883], [9.931, 10.158, 15.333], [6.141, 4.872, 19.068], [6.311, 3.482, 22.644], [2.842, 10.036, 19.072], [8.062, 0.721, 20.877], [0.872, 10.399, 16.983], [0.589, 3.003, 17.155], [1.058, 3.442, 20.693], [2.805, 8.733, 22.637], [6.309, 6.292, 22.696], [8.062, 2.188, 22.271], [6.309, 4.854, 21.172], [4.415, 8.91, 15.458], [4.561, 8.692, 20.686], [6.373, 9.928, 19.027], [1.718, 5.849, 16.186], [3.5, 4.789, 15.199], [5.912, 6.358, 12.186], [0.178, 8.377, 14.918], [7.604, 7.039, 17.996], [8.061, 7.44, 22.268], [9.74, 9.839, 19.098], [9.805, 3.48, 22.647], [2.01, 1.602, 16.573], [1.749, 7.254, 14.407], [1.056, 7.441, 22.27], [2.413, 7.444, 18.553], [9.806, 6.288, 22.698], [9.81, 10.102, 21.171], [9.809, 1.037, 22.698], [1.057, 5.968, 20.882], [4.53, 0.155, 18.215], [1.128, 0.837, 14.576], [10.482, 7.507, 17.903], [8.031, 5.178, 18.411], [2.809, 3.482, 22.648], [1.059, 2.187, 22.275], [1.015, 3.384, 13.548], [4.609, 4.624, 16.855], [3.019, 4.967, 19.0], [8.472, 10.234, 13.995], [7.176, 2.414, 12.133], [2.117, 5.273, 13.609], [5.43, 2.161, 13.267], [3.574, 1.046, 13.334], [4.004, 5.7, 12.1], [4.392, 6.986, 18.797]]}, "structure_after_r2SCAN": {"cell_angstrom": [10.5, 10.5, 28.0], "elements": "O Si Si O O Si Si O O Si O O Si O O O O O Si O O O O O O O O O Si O O Si O O O Si Si O O O Si O O O Si O O Si O O Si Si Si O Si O O O O Si O O Si Si Si O Si Si O O O O Hf Hf O Hf Hf O O O Hf Hf O O O O O O O O O O Hf O O O Hf Hf Hf O O O O O O Hf O Hf O O O O O O O O O Hf Hf Hf O O O Hf O O O Hf O O Hf Hf Hf O O Hf O O Hf O O Hf O Hf Lu O O O O O Lu O Lu Lu", "tags": "1000101111101001001100001010101011101111000010000101110001101010001001101211121122121222121222211212211122211212112222212111111212112122221111221111111111", "positions_angstrom": [[-0.021, 0.162, 10.013], [2.773, 7.508, 6.183], [5.548, 6.995, 6.987], [3.584, 1.217, 7.928], [2.471, 1.087, 10.19], [3.217, 6.475, 8.693], [9.532, 5.501, 10.61], [0.717, 2.159, 11.793], [4.69, 10.194, 9.928], [6.158, 9.819, 10.511], [6.695, 4.151, 10.392], [2.497, 7.604, 7.783], [1.101, 0.824, 11.013], [8.548, 8.969, 6.025], [0.393, 4.509, 6.762], [8.25, 6.471, 10.608], [6.854, 7.806, 7.499], [10.115, 5.268, 9.125], [3.904, 1.054, 9.493], [2.141, 7.524, 12.402], [9.142, 8.653, 8.596], [6.147, 5.694, 6.226], [2.276, 0.732, 5.796], [8.913, 0.657, 7.562], [8.285, 2.37, 9.505], [10.33, 0.14, 5.418], [1.482, 10.178, 12.145], [8.212, 4.478, 7.469], [2.35, 0.052, 13.461], [4.796, 1.503, 5.646], [9.14, 4.106, 11.312], [2.027, 4.667, 6.715], [2.81, 6.731, 10.243], [7.835, 8.114, 12.539], [4.935, 2.204, 10.024], [0.05, 9.358, 9.016], [5.314, 3.767, 9.662], [3.932, 0.124, 16.193], [6.316, 8.228, 10.406], [10.172, 3.914, 14.799], [6.69, 4.342, 6.926], [7.545, 0.778, 5.302], [4.416, 7.71, 6.031], [2.776, 3.269, 6.306], [7.278, 9.45, 13.242], [5.593, 3.934, 8.068], [2.401, 5.958, 5.748], [9.656, 5.201, 7.577], [9.346, 6.672, 6.966], [5.96, 1.808, 17.826], [8.824, 0.057, 6.03], [9.868, 3.067, 16.099], [7.058, 7.201, 11.431], [0.81, 8.284, 9.964], [1.202, 10.078, 6.123], [2.55, 5.073, 8.204], [4.798, 6.534, 8.347], [0.312, 6.133, 11.39], [2.752, 9.163, 14.276], [6.364, 1.635, 6.059], [4.141, 4.6, 10.32], [6.475, 1.238, 7.641], [7.876, 3.152, 10.899], [3.366, 1.736, 6.413], [7.773, 1.135, 8.624], [0.888, 9.844, 7.714], [1.431, 7.247, 10.992], [8.456, 7.984, 7.291], [6.737, 3.186, 5.814], [8.423, 3.506, 16.881], [7.343, 0.006, 9.688], [1.851, 8.677, 5.53], [4.652, 3.39, 18.303], [4.696, 2.051, 22.047], [6.21, 9.116, 14.432], [7.46, 1.416, 16.456], [1.18, 8.908, 18.325], [2.945, 0.902, 22.471], [2.661, 2.965, 15.22], [6.33, 10.247, 12.117], [2.943, 9.968, 20.944], [6.448, 9.967, 20.942], [4.669, 4.086, 13.538], [4.696, 3.304, 20.466], [9.363, 1.572, 15.685], [6.448, 8.594, 22.412], [9.946, 8.593, 22.424], [8.207, 8.556, 20.461], [6.395, 1.64, 14.969], [2.943, 6.155, 22.473], [3.836, 6.921, 14.883], [4.696, 0.579, 20.656], [9.943, 4.713, 20.948], [8.195, 5.832, 20.653], [6.447, 0.902, 22.47], [4.915, 8.473, 17.23], [8.2, 8.794, 18.261], [4.695, 7.301, 22.044], [1.294, 5.749, 17.948], [1.187, 8.555, 20.461], [8.198, 3.306, 20.464], [8.303, 9.953, 16.594], [10.016, 4.931, 18.789], [3.378, 1.888, 18.001], [1.195, 0.583, 20.655], [2.942, 4.715, 20.951], [4.694, 5.829, 20.658], [10.007, 10.07, 15.178], [6.278, 4.71, 18.866], [6.447, 3.343, 22.418], [2.952, 9.911, 18.857], [8.198, 0.582, 20.652], [0.993, 10.261, 16.804], [0.658, 2.823, 17.051], [1.194, 3.304, 20.468], [2.941, 8.595, 22.412], [6.445, 6.154, 22.471], [8.198, 2.049, 22.046], [6.445, 4.716, 20.948], [4.516, 8.822, 15.295], [4.696, 8.554, 20.461], [6.544, 9.824, 18.794], [1.807, 5.734, 16.053], [3.609, 4.724, 15.098], [5.922, 6.368, 12.154], [0.223, 8.268, 14.815], [7.675, 6.901, 17.8], [8.197, 7.301, 22.044], [9.878, 9.715, 18.884], [9.941, 3.341, 22.422], [2.116, 1.482, 16.484], [1.798, 7.162, 14.337], [1.192, 7.302, 22.045], [2.57, 7.29, 18.317], [9.942, 6.15, 22.473], [9.946, 9.963, 20.946], [9.945, 0.898, 22.473], [1.193, 5.83, 20.657], [4.66, 0.001, 18.051], [1.232, 0.82, 14.472], [10.567, 7.358, 17.768], [8.151, 5.063, 18.221], [2.945, 3.344, 22.423], [1.194, 2.048, 22.05], [1.156, 3.244, 13.509], [4.695, 4.77, 16.82], [3.082, 4.776, 18.817], [8.574, 10.202, 13.82], [7.315, 2.316, 12.111], [2.218, 5.179, 13.524], [5.498, 2.082, 13.119], [3.621, 0.974, 13.207], [4.018, 5.671, 12.048], [4.555, 6.665, 18.386]]}, "run_times": ["melt and quench of 2 cells with the learned potential PET-MAD, 64 runs (154 atoms): 1,735 to 4,875 s each on 4 vCPUs (AMD EPYC, Intel Xeon).", "r²SCAN relaxation, 128 runs (154 atoms): 93 to 988 s each on 16 vCPUs (AMD EPYC, Intel Xeon).", "HSE06 single point, 4 runs (154 atoms): 385 to 633 s each on 16 vCPUs (AMD EPYC, Intel Xeon)."]}